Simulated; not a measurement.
{"formula": "SrMnC", "space_group": "P4/nmm", "property": "electric field gradients and quadrupole couplings", "method": {"name": "r²SCAN+rVV10", "program": "dft", "known_error": "In our tests on 74 crystals, none a known magnet or with a U, 83 quadrupole couplings lay typically 10% from the measured ones, but small ones can be far off, and in four salts with nearly degenerate d orbitals Fe's Mössbauer splittings were mostly 1.6 to 3 times too large."}, "notes": ["The gradients are for atoms at rest. Vzz is the tensor's principal value of largest size. A coupling is the size of eQVzz/h, for the isotope's tabulated quadrupole moment Q (Stone, IAEA, INDC(NDS)-0833, 2021).", "The gradients are those of the magnetic state, whose order, uneven filling of the orbitals or slight distortion can give a site a gradient or an asymmetry that the structure's symmetry forbids. Where it makes a site's atoms differ, the largest is given. An NQR line leaves out the hyperfine field of that order, which would split it.", "The remaining notes are on the crystal's structure and ground state.", "r²SCAN+rVV10 can give a metal moments that are too large, or that the real one lacks, and can choose the wrong order."], "caution": "Some of these results are doubtful; see the notes after them.", "structure": {"origin_choice": 2, "cell": {"a": 3.482, "c": 9.015}, "sites": [["Sr", "2c", 0.25, 0.25, 0.2975], ["Mn", "2a", 0.75, 0.25, 0], ["C", "2c", 0.25, 0.25, 0.8884]], "relaxed_in": "r²SCAN+rVV10", "starting_structure": "a calculated one from the Alexandria database"}, "values": {"sites": {"Sr": {"Vzz_1e21_V_per_m2": -9.71, "asymmetry": 0.0, "isotope": "87Sr", "quadrupole_coupling_size_MHz": 71.6, "highest_NQR_line_MHz": 11.9}, "Mn": {"Vzz_1e21_V_per_m2": 5.47, "asymmetry": 0.0, "Vzz_axis": "along c", "isotope": "55Mn", "quadrupole_coupling_size_MHz": 43.6, "highest_NQR_line_MHz": 13.1}, "C": {"Vzz_1e21_V_per_m2": 0.69, "asymmetry": 0.0}}}, "ground_state": {"method": "r²SCAN+rVV10", "program": "dft", "energy_above_hull_meV_per_atom": 47, "magnetic_order": "antiferromagnetic"}, "notes_on_the_results": {"notes": ["By Löwdin's projections, Mn's d orbitals hold 5.74 electrons, and dxy + dx²−y² − (dxz + dyz)/2 − dz² is −0.01, with z along the axis of Vzz. These counts move charge from anions to cations, so they compare only between sites with like neighbours, and to about 0.03 electron. A positive imbalance makes Vzz more positive, but uneven p orbitals, which aren't counted, often outweigh it.", "At Sr and C, a coarser mesh of k-points may change the gradient by up to a quarter, or by 0.04 × 10²¹ V/m² where it is small."]}, "run_times": {"this_property": ["r²SCAN+rVV10 single point with electric field gradients, 2 runs (12 atoms, spin-polarised): 22 s (392 k-points) and 31 s (900 k-points) on 16 vCPUs (AMD EPYC).", "r²SCAN+rVV10 single point (12 atoms, 392 k-points, spin-polarised): 22 s on 16 vCPUs (AMD EPYC).", "Together these used 20 vCPU-minutes."]}}